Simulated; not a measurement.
{"formula": "Hf2MnCo", "space_group": "Fm-3m", "property": "Bader charges", "method": {"name": "r²SCAN, with Bader's analysis of the density", "program": "our DFT code", "known_error": "In our tests on over 100 crystals, our DFT code's and VASP's mean charges of an element differed by 0.01 e in the median, and by about 0.3 e at most, in perchlorates, where our DFT code's match a calculation with all the electrons."}, "notes": ["A Bader charge is not an oxidation state: in a salt it's usually smaller, and in an alloy it also counts how the atoms share the space.", "Our own script averages the atoms' charges, and gives any maximum of the density on a bond between two like atoms of a non-metal or metalloid to those atoms.", "Electrons between the atoms, as in an electride, count as an atom's unless the density has a maximum there.", "The values leave out spin–orbit coupling.", "The remaining notes are on the crystal's structure and ground state.", "r²SCAN puts the magnetic metals Cr, Fe and Co too low in energy beside many of their compounds, so one that has been made can seem unstable, most of all where that element is among its competing phases.", "r²SCAN can give a metal moments that are too large, or that the real one lacks, and can choose the wrong order."], "caution": "The crystal's structure or ground state is in some doubt; see the notes after the results.", "structure": {"cell": {"a": 6.289}, "sites": [["Hf", "8c", 0.25, 0.25, 0.25], ["Mn", "4a", 0, 0, 0], ["Co", "4b", 0.5, 0.5, 0.5]], "relaxed_in": "r²SCAN", "starting_structure": "a calculated one from the Alexandria database"}, "values": {"mean_charges_e": {"Hf": 1.24, "Mn": -1.15, "Co": -1.32}, "mean_basin_volumes_Å3": {"Hf": 14.1, "Mn": 17.0, "Co": 17.0}}, "ground_state": {"method": "r²SCAN", "program": "our DFT code", "energy_above_hull_meV_per_atom": 85, "magnetic_order": "antiferromagnetic"}, "notes_on_the_results": {"notes": ["The remaining notes are on the crystal's structure and ground state.", "Another structure of this formula, one from Alexandria in space group P4/mmm, lies 19 meV per atom below the crystal."]}, "run_times": {"this_property": ["Our DFT code, r²SCAN single point with Bader charges (8 atoms, 720 k-points, spin-polarised): 2.8 min on 4 vCPUs (Intel Xeon)."]}}